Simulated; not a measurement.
{"formula": "LaRh3As2", "space_group": "C2/m", "property": "Bader charges", "method": {"name": "r²SCAN, with Bader's analysis of the density", "program": "our DFT code", "known_error": "In our tests on over 100 crystals, our DFT code's and VASP's mean charges of an element differed by 0.01 e in the median, and by about 0.3 e at most, in perchlorates, where our DFT code's match a calculation with all the electrons."}, "notes": ["Sites are numbered by element in the order of the structure's list, and are given only where an element's atoms differ by 0.05 e or more.", "A Bader charge is not an oxidation state: in a salt it's usually smaller, and in an alloy it also counts how the atoms share the space.", "Our own script averages the atoms' charges, and gives any maximum of the density on a bond between two like atoms of a non-metal or metalloid to those atoms.", "Electrons between the atoms, as in an electride, count as an atom's unless the density has a maximum there."], "values": {"mean_charges_e": {"La": 1.6, "Rh": -0.34, "As": -0.29}, "charges_of_unlike_sites_e": {"Rh1": -0.3, "Rh2": -0.3, "Rh3": -0.32, "Rh4": -0.41, "Rh5": -0.36, "As1": -0.3, "As2": -0.12, "As3": -0.45}, "mean_basin_volumes_Å3": {"La": 20.0, "Rh": 17.3, "As": 16.7}}, "structure": {"cell": {"a": 16.469, "b": 4.034, "c": 9.953, "beta": 107.24}, "sites": [["La", "2a", 0, 0, 0], ["La", "4i", 0.1568, 0, 0.6996], ["Rh", "2d", 0, 0.5, 0.5], ["Rh", "4i", 0.0458, 0, 0.3315], ["Rh", "4i", 0.2205, 0, 0.3942], ["Rh", "4i", 0.322, 0, 0.0429], ["Rh", "4i", 0.3724, 0, 0.7926], ["As", "4i", 0.1968, 0, 0.1291], ["As", "4i", 0.3616, 0, 0.5479], ["As", "4i", 0.4643, 0, 0.2242]], "relaxed_in": "r²SCAN", "starting_structure": "a calculated one from the Alexandria database"}, "ground_state": {"method": "r²SCAN", "program": "our DFT code", "energy_above_hull_meV_per_atom": 0, "magnetic_order": "none"}, "run_times": {"this_property": ["Our DFT code, r²SCAN single point with Bader charges (18 atoms, 288 k-points): 37 s on 16 vCPUs (Intel Xeon)."]}}